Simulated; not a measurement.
{"formula": "ScHfCo2Al4", "space_group": "Amm2", "property": "core-level shift in X-ray photoemission", "of": {"line": "Hf 4f", "reference": "hafnium, in space group 194"}, "method": {"name": "r²SCAN without spin–orbit coupling, with a core electron lifted to the Fermi level on one atom in a supercell of 48 atoms, and the valence electrons relaxed (ΔSCF). Our own script subtracts the reference crystal's result", "program": "VASP 6.6.1", "known_error": "In our tests on 43 lines of metals it missed the measured shifts by 0.3 eV on average, and Pd's and Pt's in intermetallics were about 0.6 too high."}, "notes": ["A positive shift is a higher binding energy than the reference's. The initial-state part is from the level's depth in the ground state, and the screening part is positive where the hole is screened less well than in the reference. Satellites, vibrations and surfaces are left out.", "The level's depth is from the crystal's own cell, and the screening part from two runs of the supercell with the same settings, with the hole and without. There the hole's atom is a species of its own, and the others may have softer PAW files.", "The reference was calculated at its measured structure.", "The remaining notes are on the crystal's structure and ground state.", "r²SCAN puts the magnetic metals Cr, Fe and Co too low in energy beside many of their compounds, so one that has been made can seem unstable, most of all where that element is among its competing phases."], "structure": {"cell": {"a": 6.703, "b": 3.953, "c": 9.336}, "sites": [["Sc", "2a", 0, 0, 0], ["Hf", "2b", 0.5, 0, 0.1324], ["Co", "2a", 0, 0, 0.276], ["Co", "2b", 0.5, 0, 0.8557], ["Al", "4c", 0.198, 0, 0.7156], ["Al", "4c", 0.3027, 0, 0.4176]], "relaxed_in": "r²SCAN", "starting_structure": "a calculated one from the Open Quantum Materials Database"}, "values": {"binding_energy_from_the_fermi_level_eV": 14.46, "binding_energy_shift_eV": 0.26, "initial_state_part_eV": 0.18, "screening_part_eV": 0.08, "counted_from": "the Fermi level", "reference_counted_from": "the Fermi level"}, "ground_state": {"method": "r²SCAN", "program": "our DFT code", "energy_above_hull_meV_per_atom": 33, "magnetic_order": "none"}, "run_times": {"this_property": ["VASP, r²SCAN ground state with its core levels, 2 runs: 29 s (2 atoms, 5,733 k-points) and 4.7 min (8 atoms, 800 k-points) on 16 vCPUs.", "VASP, r²SCAN ΔSCF core-level binding energy from a ground state and a core-hole run, 2 runs: 8.0 min (36 atoms, 48 k-points) and 13 min (48 atoms, 32 k-points) on 16 vCPUs (AMD EPYC).", "Together these used 7.0 vCPU-hours.", "Its runs, timed or not, include those on its reference."]}}